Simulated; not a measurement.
{"formula": "Ta3As", "space_group": "C2/c", "property": "plasma frequency and Fermi velocity", "method": {"name": "r²SCAN", "program": "The DFT code and BoltzTraP2 26.3.1", "known_error": "In our tests on 28 metals, its plasma frequencies missed the measured ones by 13% in the median and were mostly too high, most of all in the magnets Fe and FeSn, at 1.7 and 2.6 times the measured."}, "notes": ["BoltzTraP2 interpolated the bands from 2100 irreducible k-points. The sums over the Fermi surface are at 300 K, without spin–orbit coupling. The plasma frequency is Drude's, unscreened. All electrons are taken to have one mean free path λ, which isn't calculated. Correlations that make electrons heavier are left out.", "The remaining notes are on the crystal's structure and ground state.", "A real form can lie above another if it is made at high pressure or temperature. DFT can also misrank two forms, as r²SCAN puts rutile above anatase, and hcp Co above bcc."], "values": {"plasma_frequency_eV": 1.88, "rms_fermi_velocity_1e5_m_per_s": 2.13, "resistivity_times_mean_free_path_1e-16_ohm_m2": 32.4, "lowest_plasma_frequency_eV": 1.64, "highest_plasma_frequency_eV": 2.12, "resistivity_times_mean_free_path_along_best_axis_1e-16_ohm_m2": 26.9, "resistivity_times_mean_free_path_along_worst_axis_1e-16_ohm_m2": 42.5}, "structure": {"cell": {"a": 14.718, "b": 5.108, "c": 14.573, "beta": 90.67}, "sites": [["Ta", "8f", 0.0485, 0.251, 0.0062], ["Ta", "8f", 0.0663, -0.0018, 0.3292], ["Ta", "8f", 0.0743, 0.4897, 0.6776], ["Ta", "8f", 0.1588, 0.246, 0.5044], ["Ta", "8f", 0.2417, 0.2425, 0.2976], ["Ta", "8f", 0.2471, 0.2305, 0.9091], ["As", "8f", 0.1001, 0.4996, 0.8595], ["As", "8f", 0.1141, 0.0136, 0.1563]], "relaxed_in": "r²SCAN", "starting_structure": "a calculated one from the Materials Project"}, "ground_state": {"method": "r²SCAN", "program": "dft", "energy_above_hull_meV_per_atom": 11, "magnetic_order": "none"}, "notes_on_the_results": {"notes": ["The plasma frequency is 2.12 eV along b, 1.85 at 5° from [101] and 1.64 at 5° from [10−1], with a root mean square of 1.88. On their own k-mesh, these sums have 0.51 states per eV and atom at the Fermi level.", "The resistivity times λ is 26.9 × 10⁻¹⁶ Ω m² along b, 31.5 at 9° from [101] and 42.5 at 8° from [10−1], with a harmonic mean of 32.4.", "The remaining notes are on the crystal's structure and ground state.", "The crystal lies 11 meV per atom above another structure of this formula, one from the Materials Project in space group P4_2/n."]}, "run_times": {"this_property": ["r²SCAN single point with band energies, 12 runs (32 atoms, 80 k-points): from 55 s (bands at 50 k-points) to 5.0 min (bands at 700 k-points) on 16 vCPUs (AMD EPYC), summing to 32 min.", "BoltzTraP2, band interpolation and Boltzmann transport, 5 runs (32 atoms, 12 bands): from 2 s (50 irreducible k-points) to 20 s (2,100 irreducible k-points) on 4 vCPUs (Intel Xeon), summing to 32 s.", "Together these used 8.5 vCPU-hours."]}}